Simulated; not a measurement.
{"formula": "Hf2InC", "space_group": "P6_3/mmc", "property": "sound speeds, the Debye temperature, and rough estimates of the thermal conductivity", "method": {"name": "Christoffel's equation for sound, starting from the crystal as relaxed in optB86b-vdW", "program": "VASP 6.6.1", "run_in": "optB86b-vdW", "by_quantity": ["Debye temperature, longitudinal speed of sound, transverse speed of sound: optB86b-vdW, from the elastic constants"], "in_general": "The elastic constants, from strained cells in the ground state's own method, give the speeds and the Debye temperature. Cahill's model gives the conductivity of a glass, and Slack's formula a rough one for the crystal, with no scattering calculated and the anharmonicity guessed from Poisson's ratio. In our test on 51 measured crystals, with r²SCAN's elastic constants, Slack's was typically off by a factor of 2.6, either way. The ground state's own program gives the stresses. Our own scripts fit the elastic constants to them, and apply the published formulas."}, "structure": {"cell": {"a": 3.307, "c": 14.751}, "sites": [["Hf", "4f", "1/3", "2/3", 0.5826], ["In", "2c", "1/3", "2/3", 0.25], ["C", "2a", 0, 0, 0]], "relaxed_in": "optB86b-vdW", "starting_structure": "a calculated one from the Materials Project"}, "values": {"longitudinal_sound_speed_of_a_polycrystal_in_km/s": 4.82, "shear_sound_speed_of_a_polycrystal_in_km/s": 2.9, "Debye_mean_of_the_sound_speeds_in_km/s": 3.2, "highest_sound_speed_in_any_direction_in_km/s": 4.99, "lowest_sound_speed_in_any_direction_in_km/s": 2.74, "acoustic_impedance_of_a_polycrystal_in_MRayl": 55.4, "Debye_temperature_from_the_elastic_constants_in_K": 367, "least_lattice_thermal_conductivity_at_300_K_by_Cahill's_model_in_W/(m_K)": 0.8, "lattice_thermal_conductivity_at_300_K_by_Slack's_formula_in_W/(m_K)": null}, "notes_on_the_results": {"notes": ["Sound, from the elastic constants by VASP's optB86b-vdW: in a polycrystal 4.82 km/s lengthwise and 2.90 in shear, from a bulk modulus of 138 GPa, a shear modulus of 96.5 GPa and a density of 11.50 g/cm³. Its acoustic impedance is 55.4 MRayl.", "The three waves' speeds in km/s are 4.99, 3.06 and 2.74 along a; 4.69, 2.74 and 2.74 along c. Over all directions they range from 2.74 to 4.99.", "Debye temperature: 367 K, from a mean speed of 3.20 km/s, which is over the single crystal's directions and weights the slowest waves most.", "Cahill's model gives 0.80 W/(m K) at 300 K for the conductivity that its lattice would have as a glass, which is roughly the least that it could have.", "In optB86b-vdW it is a metal, whose electrons carry and scatter heat, so Slack's estimate is left out."]}, "run_times": {"this_calculation": ["The learned potential PET-OMat, finite-difference Hessian to precondition DFT's relaxation, 4 runs (8 atoms): 9 to 10 s each on 4 vCPUs (AMD EPYC), summing to 37 s.", "VASP, optB86b-vdW relaxation in a fixed cell for the elastic constants, 4 runs (8 atoms, 2,000 k-points, 3 steps): 7.4 to 35 min each on 16 vCPUs, summing to 89 min.", "Together these used 24 vCPU-hours."]}}